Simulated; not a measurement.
{"formula": "CaB3O3(OH)5·4H2O", "space_group": "P2_1/c", "property": "relaxed structure and ground state", "method": {"name": "r²SCAN", "program": "dft", "in_general": "The crystal is relaxed with density functional theory in a plane-wave PAW code, using r²SCAN, a meta-GGA functional, with spin. DFT starts from a learned potential's guess (PET-MAD or PET-OMat) where that lies near the starting structure, and from the starting structure too where the guess goes far. A few collinear magnetic orders are tried wherever a moment survives, and the relaxation keeps the starting symmetry unless such an order lowers it. All this is at 0 K, for perfectly ordered crystals, without zero-point energy, spin–orbit coupling, a Hubbard U or long-range dispersion forces."}, "structure": {"cell": {"a": 8.321, "b": 12.025, "c": 10.568, "beta": 114.11}, "sites": [["Ca", "4e", 0.1541, 0.1323, 0.0323], ["H", "4e", 0.0194, 0.7056, 0.7851], ["H", "4e", 0.1898, 0.7392, 0.0174], ["H", "4e", 0.2258, -0.0285, 0.4501], ["H", "4e", 0.1707, 0.1186, 0.5879], ["H", "4e", 0.2988, 0.0908, 0.3221], ["H", "4e", 0.3328, 0.5981, 0.6408], ["H", "4e", 0.3353, 0.6102, 0.8305], ["H", "4e", 0.355, 0.1627, 0.6018], ["H", "4e", 0.392, 0.0962, 0.8939], ["H", "4e", 0.3531, 0.7358, 0.8072], ["H", "4e", 0.353, 0.217, 0.3346], ["H", "4e", 0.4291, 0.6192, 0.1689], ["H", "4e", 0.4881, 0.647, 0.4696], ["B", "4e", 0.018, 0.5364, 0.7582], ["B", "4e", 0.1776, 0.6026, 0.4306], ["B", "4e", 0.2222, 0.5694, 0.2123], ["O", "4e", -0.0119, 0.6519, 0.7102], ["O", "4e", 0.025, 0.5309, 0.366], ["O", "4e", 0.093, 0.0078, 0.6671], ["O", "4e", 0.1066, 0.7097, 0.4531], ["O", "4e", 0.2049, 0.5185, 0.8534], ["O", "4e", 0.2282, 0.1767, 0.5568], ["O", "4e", 0.2735, 0.621, 0.3385], ["O", "4e", 0.3054, 0.594, 0.1259], ["O", "4e", 0.2984, 0.5502, 0.5594], ["O", "4e", 0.3506, 0.1494, 0.2827], ["O", "4e", 0.3959, 0.1575, 0.9541], ["O", "4e", 0.4084, 0.6648, 0.8061]], "relaxed_in": "r²SCAN", "starting_structure": "one from the Crystallography Open Database (Clark, Acta Crystallographica, 1959, doi:10.1107/S0365110X59000457), to which we added H by geometry", "before_relaxation": {"space_group": "P2_1/c", "cell": {"a": 8.405, "b": 12.06, "c": 10.63, "beta": 114}, "sites": [["Ca", "4e", 0.16, 0.129, 0.022], ["H", "4e", 0.0565, 0.7186, 0.7778], ["H", "4e", 0.154, 0.7328, 0.0218], ["H", "4e", 0.2016, 0.0012, 0.4505], ["H", "4e", 0.2063, 0.1214, 0.6147], ["H", "4e", 0.2621, 0.113, 0.2819], ["H", "4e", 0.3215, 0.5918, 0.6401], ["H", "4e", 0.3351, 0.6268, 0.8426], ["H", "4e", 0.3404, 0.1774, 0.5594], ["H", "4e", 0.3449, 0.0835, 0.882], ["H", "4e", 0.3817, 0.7485, 0.8033], ["H", "4e", 0.3879, 0.2204, 0.3163], ["H", "4e", 0.4121, 0.5927, 0.134], ["H", "4e", 0.4874, 0.6446, 0.5036], ["B", "4e", 0.024, 0.533, 0.768], ["B", "4e", 0.165, 0.608, 0.427], ["B", "4e", 0.211, 0.578, 0.206], ["O", "4e", 0.01, 0.652, 0.72], ["O", "4e", 0.018, 0.532, 0.361], ["O", "4e", 0.081, 0.01, 0.664], ["O", "4e", 0.088, 0.708, 0.457], ["O", "4e", 0.213, 0.514, 0.863], ["O", "4e", 0.216, 0.166, 0.54], ["O", "4e", 0.248, 0.631, 0.326], ["O", "4e", 0.29, 0.601, 0.123], ["O", "4e", 0.296, 0.56, 0.548], ["O", "4e", 0.356, 0.15, 0.264], ["O", "4e", 0.385, 0.149, 0.943], ["O", "4e", 0.414, 0.669, 0.812]]}}, "values": {"volume_Å3_per_atom": 8.32, "density_g_per_cm3": 1.91, "formation_energy_eV_per_atom": -1.636, "cohesive_energy_eV_per_atom": 4.57, "band_gap_eV": 5.64, "least_direct_gap_eV": 5.64, "magnetic_order": "none"}, "notes_on_the_results": {"notes": ["Relaxed CaB₃O₃(OH)₅·4H₂O: space group P2_1/c, 116 atoms in the primitive cell, 8.32 Å³ per atom, 1.91 g/cm³", "Neighbours: Ca has 8 O at 2.36 to 2.56 Å. H1, H3, H4, H6, H8, H10, H11 and H13 have 1 O at 0.97 to 0.98 Å, and face 1 O at 1.78 to 1.92 Å (O–H···O 159 to 176°). H2 has 1 O at 0.97 Å, and faces 1 O at 2.09 Å (O–H···O 162°). H5, H7 and H12 have 1 O at 0.99 to 1.00 Å, and face 1 O at 1.63 to 1.73 Å (O–H···O 167 to 174°). H9 has 1 O at 0.96 Å, and faces 1 O at 2.77 Å (O–H···O 141°, beyond van der Waals contact). B1 and B2 have 4 O at 1.45 to 1.51 Å. B3 has 3 O (1 at 1.35, 1 at 1.37 and 1 at 1.38 Å). O1, O4 and O9 have 1 H at 0.97 to 0.98 Å, 1 B at 1.46 to 1.48 Å and 1 Ca at 2.36 to 2.46 Å. O2 has 2 B at 1.45 and 1.46 Å (127° apart) and 2 Ca at 2.48 and 2.56 Å. O3 and O7 have 2 B at 1.35 to 1.51 Å (122 to 123° apart). O5 and O8 have 1 H at 0.97 to 0.99 Å and 1 B at 1.38 to 1.48 Å. O6, O10 and O11 have 2 H at 0.96 to 1.00 Å (102 to 107° apart) and 1 Ca at 2.37 to 2.49 Å. O12 has 2 H at 0.97 and 1.00 Å (103° apart). The shortest Ca–Ca distance is 3.97 Å.", "The strongest bonds, judged by their lengths, form separate Ca₂H₂₂B₆O₂₂ and H₂O groups, and the shortest contact between those is H–O at 1.63 Å. Between atoms other than H it is O–O at 2.63 Å.", "DFT ends in this structure from the starting structure. From a learned potential's guess it ends instead in another form, with space group P2_1/c and 8.27 Å³ per atom, which is 3 meV per atom lower.", "Written out, that form is {\"group\": \"P2_1/c\", \"cell\": {\"a\": 8.239, \"b\": 12.076, \"c\": 10.547, \"beta\": 113.9}, \"sites\": [[\"Ca\", \"4e\", 0.1656, 0.1281, 0.0348], [\"H\", \"4e\", 0.0256, 0.7071, 0.7806], [\"H\", \"4e\", 0.1747, 0.7372, 0.0125], [\"H\", \"4e\", 0.2259, -0.03, 0.4492], [\"H\", \"4e\", 0.1743, 0.1237, 0.5811], [\"H\", \"4e\", 0.3037, 0.0906, 0.3244], [\"H\", \"4e\", 0.3231, 0.6061, 0.6371], [\"H\", \"4e\", 0.3363, 0.6141, 0.8316], [\"H\", \"4e\", 0.363, 0.1666, 0.5993], [\"H\", \"4e\", 0.2902, 0.118, 0.8278], [\"H\", \"4e\", 0.3583, 0.7409, 0.8165], [\"H\", \"4e\", 0.3591, 0.2167, 0.3325], [\"H\", \"4e\", 0.4211, 0.6197, 0.1619], [\"H\", \"4e\", 0.513, 0.6086, 0.5635], [\"B\", \"4e\", 0.0201, 0.5382, 0.7559], [\"B\", \"4e\", 0.1731, 0.6077, 0.4243], [\"B\", \"4e\", 0.2166, 0.5694, 0.2085], [\"O\", \"4e\", -0.0044, 0.6529, 0.7064], [\"O\", \"4e\", 0.0253, 0.5296, 0.3683], [\"O\", \"4e\", 0.0981, 0.0156, 0.6718], [\"O\", \"4e\", 0.0937, 0.7109, 0.4476], [\"O\", \"4e\", 0.2057, 0.5174, 0.8527], [\"O\", \"4e\", 0.2349, 0.1813, 0.5524], [\"O\", \"4e\", 0.2593, 0.6279, 0.3277], [\"O\", \"4e\", 0.297, 0.5931, 0.119], [\"O\", \"4e\", 0.3077, 0.562, 0.5552], [\"O\", \"4e\", 0.3574, 0.1473, 0.284], [\"O\", \"4e\", 0.3732, 0.147, 0.9159], [\"O\", \"4e\", 0.4083, 0.6693, 0.8074]]}", "Neighbours in that form: Ca has 8 O at 2.36 to 2.55 Å. H1, H3, H4, H6, H10, H11 and H13 have 1 O at 0.97 to 0.99 Å, and face 1 O at 1.75 to 1.90 Å (O–H···O 162 to 178°). H2 and H9 have 1 O at 0.97 Å, and face 1 O at 2.09 to 2.15 Å (O–H···O 163 to 164°). H5, H7, H8 and H12 have 1 O at 0.98 to 1.00 Å, and face 1 O at 1.62 to 1.74 Å (O–H···O 165 to 173°). B1 and B2 have 4 O at 1.46 to 1.49 Å. B3 has 3 O (2 at 1.36 and 1 at 1.38 Å). O1, O4 and O9 have 1 H at 0.97 to 0.98 Å, 1 B at 1.47 to 1.48 Å and 1 Ca at 2.36 to 2.55 Å. O2 has 2 B at 1.46 Å (126° apart) and 2 Ca at 2.50 and 2.53 Å. O3 and O7 have 2 B at 1.36 to 1.49 Å (122 to 123° apart). O5 and O8 have 1 H at 0.97 to 0.99 Å and 1 B at 1.38 to 1.48 Å. O6, O10 and O11 have 2 H at 0.97 to 1.00 Å (106 to 107° apart) and 1 Ca at 2.36 to 2.51 Å. O12 has 2 H at 0.98 and 0.99 Å (104° apart). The shortest Ca–Ca distance is 3.99 Å.", "In that form the strongest bonds, judged by their lengths, form separate Ca₂H₂₂B₆O₂₂ and H₂O groups, and the shortest contact between those is H–O at 1.66 Å. Between atoms other than H it is O–O at 2.65 Å.", "What follows is of the first structure, and not of that form.", "Formation energy: −1.636 eV per atom, from fcc Ca (space group Fm-3m), H₂ molecules, α-rhombohedral B (space group R-3m) and O₂ molecules.", "Magnetism: no moments survive from a start with parallel spins.", "Band gap (r²SCAN): 5.64 eV, direct, at Γ."]}, "run_times": {"this_calculation": ["The learned potential PET-MAD, first guess at the structure, which DFT may not use (116 atoms): 77 s on 4 vCPUs (AMD EPYC).", "r²SCAN single point, 2 runs (116 atoms, 12 k-points, spin-polarised): 19 to 35 s each on 16 vCPUs.", "r²SCAN relaxation, 5 runs (116 atoms): from 26 s to 51 s (both of those: 48 k-points, 2 steps) on 16 vCPUs, summing to 3.2 min.", "r²SCAN single point with band energies, 2 runs (116 atoms, 12 k-points): 24 s (bands at 15 k-points) and 1.8 min (bands at 55 k-points) on 16 vCPUs.", "Together these used 1.8 vCPU-hours."]}}